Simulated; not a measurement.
{"formula": "Dy3ReO7", "space_group": "C222_1", "property": "band gap", "method": {"name": "HSE06, without phonons or spin–orbit coupling", "program": "our DFT code", "known_error": "In our one test on a magnet of a 4d or 5d metal HSE06's gap was about 2 eV wider than the measured one, and in 44 magnetic insulators of 3d metals it missed by 0.7 eV on average."}, "notes": ["Real 4f levels can lie within the gap, and absorb light below it.", "HSE06 with spin–orbit coupling isn't set up here for magnets.", "Spin–orbit coupling, which is left out, may change this gap.", "An atomic sphere holds only a third to three quarters of a 4d or 5d ion's spin.", "Coordinates of k are in the reciprocal axes of the conventional cell.", "The remaining notes are on the crystal's structure and ground state.", "Dy is calculated as trivalent, with its 4f electrons held in the core, so their moment and levels are left out. Its PAW file is pslibrary's, regenerated with an added f projector that was set by agreement with VASP.", "r²SCAN can choose the wrong magnetic order, or give one to a crystal that really has none."], "caution": "Some of these results are doubtful; see the notes after them.", "structure": {"cell": {"a": 7.481, "b": 10.454, "c": 7.38}, "sites": [["Dy", "4a", 0.0397, 0, 0], ["Dy", "8c", 0.2316, 0.2681, 0.7576], ["Re", "4a", 0.5021, 0, 0], ["O", "4b", 0, 0.1302, 0.25], ["O", "4b", 0, 0.574, 0.25], ["O", "4b", 0, 0.8635, 0.25], ["O", "8c", 0.174, 0.3703, 0.0391], ["O", "8c", 0.2034, 0.378, 0.4764]], "relaxed_in": "r²SCAN", "starting_structure": "a calculated one from the Materials Project"}, "values": {"band_gap_eV": 1.84, "gap_type": "indirect, but nearly direct", "valence_top_at": "zone-boundary point k = (0, 0, 0.5)", "conduction_bottom_at": "Γ", "least_direct_gap_eV": 1.86, "least_direct_gap_at": "zone-boundary point k = (0, 0, 0.5)", "band_gap_with_spin_orbit_eV": null, "sizes_of_the_largest_moments_within_atomic_spheres_μB": {"Re": 0.88}}, "ground_state": {"method": "r²SCAN", "program": "our DFT code", "energy_above_hull_meV_per_atom": 25, "band_gap_eV": 0.57, "magnetic_order_without_4f_moments": "antiferromagnetic"}, "notes_on_the_results": {"notes": ["HSE06 can hold up moments and open a false gap in a compound of a 4d or 5d metal that is really a metal, as many ruthenates and molybdates are.", "The remaining notes are on the crystal's structure and ground state.", "Learned potentials relaxed some other structures of this formula and put them higher, and DFT didn't calculate them, so one may still be lower.", "The ground state leaves out spin–orbit coupling, which is strong on Re, and can change or remove the moments, and with them the order and any gap."]}, "run_times": {"this_property": ["Our DFT code, HSE06 single point with band energies (22 atoms, 36 k-points, bands at 4 k-points, spin-polarised): 7.0 min on 16 vCPUs (AMD EPYC)."]}}